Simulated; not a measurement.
{"title": "The resistivity that Al's own point defects add", "method": "Plane-wave PAW DFT, at 570 eV with a Fermi–Dirac smearing of 0.1 eV. In a small cell of 64 sites, r²SCAN relaxed each defect from one or more shaken starts with no symmetry, and the lowest end was searched for lower electronic and magnetic states in each functional but LAK, which is run without spin, and only where r²SCAN finds no moment. A moment that gains under 0.01 eV is dropped. That form, and up to two within 0.2 eV of it, were then relaxed with their symmetry held in a large cell of 216 sites at the crystal's own lattice, which chose between them. The resistivity is that of a lone defect in the infinite metal, to all orders in the large cell's self-consistent potential (on 4×4×4 k-points), and is averaged over its equivalent sites and orientations. One at.% is one defect for each 100 of the crystal's atoms. PBEsol, RPBE and LAK take the same structure, scaled to their own volume of the crystal. It's the cold, dilute limit, with no phonons, clusters or Kondo effect, and with no spin–orbit coupling unless that is named.", "our tests": "In our r²SCAN tests on about ten symmetric defects in six good metals, a denser mesh or a smearing of 0.04 eV changed the resistivity by at most 2%, and a cell of half the size by at most 4% (or 5% for one very weak scatterer). On 28 impurities' places, about twice as many fresh starts of the same kinds found nothing lower by more than about 0.01 eV, but other kinds of start often did. The functionals' spread is no bound on the error.", "lab check": "This method passed its lab check on elemental metals. The main method differed from the measured residual resistivities of 67 solutes and vacancies, in 12 elemental metals, by 30% on average, where our limit for passing is 35%. The 6 vacancies were off by a factor of 1.6 on average (5 too high), and the 12 solutes in cobalt by a factor of 1.6 on average (11 too low). The worst was a magnetic solute, too low by a factor of 4.9 in r²SCAN, but within a quarter in three other functionals. The main method differed from 6 less certain values, among them Ru's only two, by a factor of 2.3 on average. We found no measurement for Rh, Ir or a compound.", "host": {"formula": "Al", "structure": "fcc", "space group": "Fm-3m (225)", "a, b and c in r²SCAN, Å": [3.995, 3.995, 3.995]}, "defects": [{"defect": "a vacancy on the Al site", "the added resistivity in the dilute limit, in µΩ·cm per at.%, as a mean over directions": {"r²SCAN": 1.53, "PBEsol": 1.37, "RPBE": 1.38, "LAK": 1.53}, "the methods' range, as % of their mean": 11, "that resistivity from the small cell, in r²SCAN": {"relaxed": 1.51, "with the host's atoms left on their sites": 1.75}, "the relaxed defect, in r²SCAN": {"nearest atoms' distances from the empty site, Å (and those of their sites in the perfect crystal)": ["12 Al at 2.79 (2.83)"], "largest move of a host atom, Å": 0.04, "swelling of the crystal at a fixed number of sites, Å³, from the stress": -3.8}, "search": {"starts": 1}}], "series": ["The resistivity of vacancies in conductors for wiring"], "structures, in r²SCAN": {"crystal": {"primitive vectors, Å": [[0.0, 1.9977, 1.9977], [1.9977, 0.0, 1.9977], [1.9977, 1.9977, 0.0]], "atoms, Å": ["Al 0 0 0"], "supercell, in primitive vectors": [[6, 0, 0], [0, 6, 0], [0, 0, 6]]}, "a vacancy on the Al site": {"place in the crystal, Å": [0.0, 0.0, 0.0], "nearest atoms, from there": ["Al 1.972 1.972 0", "Al -1.972 -1.972 0", "Al 1.972 0 1.972", "Al 0 -1.972 1.972", "Al -1.972 0 -1.972", "Al 0 1.972 -1.972", "Al 0 1.972 1.972", "Al -1.972 0 1.972", "Al -1.972 1.972 0", "Al 0 -1.972 -1.972", "Al 1.972 0 -1.972", "Al 1.972 -1.972 0", "Al 0 0 3.992", "Al 0 3.992 0", "Al -3.992 0 0", "Al 3.992 0 0", "Al 0 -3.992 0", "Al 0 0 -3.992"]}}, "run_times": ["r²SCAN relaxation of the perfect crystal (1 atoms): 3 s on 8 vCPUs (AMD EPYC).", "r²SCAN relaxations from several starts, without symmetry, in the DFT code (63 atoms): 63 s on 16 vCPUs (AMD EPYC).", "r²SCAN search for lower electronic states in the DFT code (63 atoms): 30 s on 16 vCPUs (AMD EPYC).", "PBEsol stresses of the perfect crystal, for its volume, in the DFT code (1 atoms): 5 s on 8 vCPUs (AMD EPYC).", "PBEsol search for lower electronic states in the DFT code (63 atoms): 42 s on 16 vCPUs (AMD EPYC).", "RPBE stresses of the perfect crystal, for its volume, in the DFT code (1 atoms): 6 s on 8 vCPUs (AMD EPYC).", "RPBE search for lower electronic states in the DFT code (63 atoms): 30 s on 16 vCPUs (AMD EPYC).", "r²SCAN relaxation (215 atoms): 25 s on 16 vCPUs (AMD EPYC).", "r²SCAN residual resistivity in the DFT code, 3 runs (63 to 215 atoms): 21 to 118 s each on 16 vCPUs (AMD EPYC).", "PBEsol residual resistivity in the DFT code (215 atoms): 98 s on 16 vCPUs (AMD EPYC).", "RPBE residual resistivity in the DFT code (215 atoms): 100 s on 16 vCPUs (AMD EPYC).", "LAK stresses of the perfect crystal, for its volume, in the DFT code (1 atoms): 6 s on 8 vCPUs (AMD EPYC).", "LAK residual resistivity in the DFT code (215 atoms): 131 s on 16 vCPUs (AMD EPYC).", "r²SCAN single point on the perfect supercell in the DFT code, 2 runs (64 to 216 atoms): 6 to 13 s each on 16 vCPUs (AMD EPYC).", "PBEsol single point on the perfect supercell in the DFT code (216 atoms): 13 s on 16 vCPUs (AMD EPYC).", "RPBE single point on the perfect supercell in the DFT code (216 atoms): 14 s on 16 vCPUs (AMD EPYC).", "r²SCAN stresses of the perfect crystal, for its volume, in the DFT code (1 atoms): 4 s on 8 vCPUs (AMD EPYC)."]}